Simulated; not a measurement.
{"formula": "HfZrGa2", "space_group": "Amm2", "property": "relaxed structure and formation energy", "method": {"name": "r²SCAN", "program": "dft", "known_error": "On alloys and other crystals with few anions or none in our tests, it missed measured formation enthalpies by 0.05 eV per atom and volumes by 1.5% on average. Its competing phases and elements may have used any of our builds. Put on one zero, their energies agreed within 0.13 meV per atom in nine of ten, but about one magnetic run in fifty ended in another state."}, "notes": ["A learned potential took the relaxation's first steps, and DFT finished it. No distortion of lower symmetry was looked for, except any that an order of spins or orbitals brings, so the crystal may be unstable against one.", "The values with spin–orbit coupling rest on a further run, with no atom moved. All the others leave it out.", "The hull is built from a list of measured and predicted phases of these elements, in the same method. Most of those were relaxed by a learned potential and then loosely by DFT, which in a few left the potential's cell as it was.", "In our tests the cohesive energies of 22 transition metals missed by 0.4 eV per atom on average, and a compound carries its elements' errors in proportion.", "The states at the Fermi level are averaged over about 0.1 eV.", "A label such as Ga1 counts that element's sites, in the structure's order.", "The formation energy is relative to hcp Hf, ω-Zr (lower in r²SCAN than its usual form) and α-Ga.", "Our list of phases has no other structure of this formula, so none was compared."], "values": {"formation_energy_eV_per_atom": -0.663, "energy_above_hull_meV_per_atom": 1, "cohesive_energy_eV_per_atom": 5.1, "band_gap_eV": 0.0, "states_at_fermi_level_per_eV_per_atom": 0.5, "unenhanced_sommerfeld_coefficient_mJ_per_K2_per_mol_of_atoms": 1.17, "density_g_per_cm3": 9.01, "volume_Å3_per_atom": 18.85, "magnetic_order": "none", "formation_energy_with_spin_orbit_eV_per_atom": -0.663, "band_gap_with_spin_orbit_eV": 0.0, "states_at_fermi_level_with_spin_orbit_per_eV_per_atom": 0.5, "dimensions_of_bonding": 3, "is_polar": true, "nearest_neighbours_Å": {"Ga–Ga": 2.51, "Hf–Ga": 2.79, "Zr–Ga": 2.79}, "neighbours": {"Hf": "7 Ga (1 at 2.79, 4 at 2.80 and 2 at 3.00 Å), 6 Zr (2 at 3.46 and 4 at 3.49 Å) and 2 Hf at 3.80 Å", "Zr": "7 Ga (1 at 2.79, 4 at 2.80 and 2 at 3.00 Å), 6 Hf (2 at 3.46 and 4 at 3.49 Å) and 2 Zr at 3.80 Å", "Ga1": "2 Ga at 2.51 Å (98° apart), 3 Hf (1 at 2.79 and 2 at 3.00 Å) and 4 Zr at 2.80 Å", "Ga2": "2 Ga at 2.51 Å (98° apart), 3 Zr (1 at 2.79 and 2 at 3.00 Å) and 4 Hf at 2.80 Å"}, "lowest_mixture_of_other_formulas": [{"formula": "HfGa", "space_group": "I4_1/amd", "share_of_atoms": 0.5, "formation_energy_eV_per_atom": -0.604, "structure_is_by_analogy": true}, {"formula": "ZrGa", "space_group": "I4_1/amd", "share_of_atoms": 0.5, "formation_energy_eV_per_atom": -0.724, "structure_is_from": "the Materials Project"}], "energy_above_that_mixture_meV_per_atom": 1}, "structure": {"cell": {"a": 3.797, "b": 3.918, "c": 10.134}, "sites": [["Hf", "2a", 0, 0, 0], ["Zr", "2b", 0.5, 0, 0.286], ["Ga", "2a", 0, 0, 0.7243], ["Ga", "2b", 0.5, 0, 0.5617]], "relaxed_in": "r²SCAN", "before_relaxation": {"source": "a calculated one from the Alexandria database", "space_group": "Amm2", "cell": {"a": 3.831, "b": 3.92, "c": 10.197}, "sites": [["Hf", "2a", 0, 0, 0], ["Zr", "2b", 0.5, 0, 0.2874], ["Ga", "2a", 0, 0, 0.7255], ["Ga", "2b", 0.5, 0, 0.5623]]}}, "notes_on_the_results": {"notes": ["The HfGa in the mixture lies 29 meV per atom below a measured form, which is in space group Pbcm (COD 1522450).", "The relaxed crystal is itself among the listed phases, one from Alexandria.", "No lower state came from starting with parallel or opposed spins."]}, "run_times": {"relaxation_and_ground_state": ["The learned potential PET-MAD, first guess at the structure, which DFT may not use (4 atoms): 9 s on 4 vCPUs (AMD EPYC).", "r²SCAN single point, 11 runs: from 6 s (4 atoms, 480 k-points, light settings) to 37 s (8 atoms, 240 k-points, spin-polarised, light settings) on 4 vCPUs (AMD EPYC), summing to 2.7 min.", "r²SCAN single point (8 atoms, 270 k-points, spin-polarised, light settings): 15 s on 16 vCPUs (AMD EPYC).", "r²SCAN relaxation (4 atoms, 480 k-points, 6 steps): 22 s on 4 vCPUs (AMD EPYC).", "r²SCAN relaxation (4 atoms, 2,880 k-points, 6 steps): 25 s on 16 vCPUs (AMD EPYC).", "r²SCAN single point with band energies (4 atoms, 576 k-points, bands at 462 k-points): 22 s on 4 vCPUs (AMD EPYC).", "r²SCAN single point with density of states (4 atoms, 2,048 k-points): 37 s on 4 vCPUs (AMD EPYC).", "r²SCAN+SOC single point with density of states (4 atoms, 2,048 k-points): 37 s on 16 vCPUs (AMD EPYC).", "Together these used 37 vCPU-minutes."]}}